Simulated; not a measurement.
{"formula": "Ni(BrO4)2·6H2O", "space_group": "P-3", "property": "effective masses", "method": {"name": "r²SCAN+rVV10 without spin–orbit coupling or phonons, as the bare bands' conductivity masses, averaged over each edge's carriers at 300 K", "program": "The DFT code and BoltzTraP2 26.3.1"}, "notes": ["A carrier's mass is the harmonic mean over directions.", "The distance to the next band is the least at one k-point, among the states within 0.1 eV of the edge.", "A density-of-states mass is that of one band with both spins which would hold as many carriers.", "The moments are held in their order, which a real crystal may have lost at 300 K. Another order, even of nearly the same energy, can halve or double a heavy mass.", "Values are capped at 50 mₑ. A heavier mass is only rough, and the interpolation's noise can make it far too light.", "The remaining notes are on the crystal's structure and ground state.", "Without a U, the gap in r²SCAN+rVV10 of a compound with moments on an open d shell can be several times too narrow.", "r²SCAN+rVV10 can choose the wrong magnetic order, or give one to a crystal that really has none."], "caution": "Some of these results are doubtful; see the notes after them.", "structure": {"cell": {"a": 7.84, "c": 4.879}, "sites": [["Ni", "1a", 0, 0, 0], ["H", "6g", 0.1074, 0.359, 0.1515], ["H", "6g", 0.0662, 0.7934, 0.3377], ["Br", "2d", "1/3", "2/3", 0.677], ["O", "2d", "1/3", "2/3", 0.345], ["O", "6g", 0.0828, 0.2401, 0.2489], ["O", "6g", 0.1218, 0.4935, 0.789]], "relaxed_in": "r²SCAN+rVV10", "starting_structure": "a measured one from the Crystallography Open Database"}, "values": {"electron_mass_mₑ": 0.83, "electron_masses_by_direction_mₑ": {"in the ab plane": 0.85, "along c": 0.78}, "electron_density_of_states_mass_mₑ": 0.72, "effective_density_of_conduction_states_at_300_K_per_cm3": 1.5e+19, "conduction_bottom_at": "Γ", "distance_to_the_next_conduction_band_of_its_spin_eV": 0.79, "distance_to_the_conduction_bottom_of_the_other_spin_eV": 0.01, "hole_mass_mₑ": "over 50", "hole_masses_by_direction_mₑ": {"in the ab plane": "over 50", "along c": 48}, "hole_density_of_states_mass_mₑ": 29, "effective_density_of_valence_states_at_300_K_per_cm3": 4e+21, "valence_top_at": "Γ", "distance_to_the_next_valence_band_of_its_spin_eV": 0.0, "distance_to_the_valence_top_of_the_other_spin_eV": 0.13}, "ground_state": {"method": "r²SCAN+rVV10", "program": "dft", "energy_above_hull_meV_per_atom": 128, "magnetic_order": "ferromagnetic", "kind_of_order_is_decided_in_this_method": false}, "notes_on_the_results": {"notes": ["Holes, whose edge lies at Γ: 860 mₑ in the ab plane and 47.9 along c, with a harmonic mean of 130. Their density-of-states mass, that of one band with both spins which would hold as many carriers as all their valleys do, is 29.2 mₑ. Two bands of one spin meet at the edge, to within 5 meV. The other spin's edge lies about 0.13 eV lower.", "HSE06 puts the valence top in the other spin, so the holes' masses may differ from these.", "The gap of these bands, 3.03 eV, is well under HSE06's, 5.15, but HSE06 can overstate the gaps of such compounds, so either may be the nearer.", "The remaining notes are on the crystal's structure and ground state.", "Its volume ends 11% smaller and its cell's c ends 10% shorter than in the measured structure from which it began. The calculation leaves out thermal and zero-point expansion.", "The magnetic order is undecided, since the lowest states are too close to rank with confidence."], "on_the_method": {"known_error": "We have no test on magnets or on crystals of molecules or on bands as narrow as its holes', whose masses depend strongly on the functional, and whose real carriers often hop as small polarons."}}, "run_times": {"this_property": ["r²SCAN+rVV10 single point with band energies, 5 runs (29 atoms, 180 k-points, spin-polarised): from 15 s (bands at 44 k-points) to 42 s (bands at 320 k-points) on 16 vCPUs (AMD EPYC), summing to 2.0 min.", "BoltzTraP2, band interpolation and Boltzmann transport (29 atoms, 7 bands, 195 irreducible k-points): 6 s on 4 vCPUs (AMD EPYC).", "Together these used 33 vCPU-minutes."]}}